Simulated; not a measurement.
{"formula": "KHg(CN)2Cl·H2O", "space_group": "Pnma", "property": "lattice thermal conductivity", "of": {"temperature_K": 300}, "method": {"name": "the phonons' Boltzmann equation by relaxation times, with three-phonon and isotope scattering, and wave-like tunnelling between branches, on forces from r²SCAN+rVV10", "program": "The DFT code and phono3py 4.13, with our own scripts for the force constants", "known_error": "In our tests near 300 K, some in PBEsol, crystals that were too anharmonic for this method or had imaginary modes came out at 0.3 to 4 times the measured value."}, "notes": ["The crystal is taken as perfectly ordered, and any mixing of its elements on one kind of site, as in a solid solution, would usually lower the conductivity, and greatly if their masses differ widely.", "Hydrogen's zero-point motion is large, and its effect on the force constants is left out.", "Wavevectors q are in the reciprocal axes of the conventional cell.", "The values leave out spin–orbit coupling.", "The remaining notes are on the crystal's structure and ground state.", "The gap in r²SCAN+rVV10 is typically 20 to 30% too narrow, by our tests.", "With spin–orbit coupling a gap in r²SCAN+rVV10 is usually too narrow, so it needn't be nearer the real one than the gap without."], "caution": "Some of these results are doubtful; see the notes after them.", "values": {"conductivity_W_per_m_K": null}, "structure": {"cell": {"a": 8.884, "b": 4.156, "c": 18.402}, "sites": [["K", "4c", 0.2162, 0.25, 0.0192], ["Hg", "4c", 0.0199, 0.25, 0.746], ["C", "4c", 0.0468, 0.25, 0.6357], ["C", "4c", 0.4888, 0.25, 0.6441], ["O", "4c", 0.2249, 0.25, 0.4286], ["N", "4c", 0.0635, 0.25, 0.5733], ["N", "4c", 0.4675, 0.25, 0.582], ["H", "4c", 0.1172, 0.25, 0.4349], ["H", "4c", 0.239, 0.25, 0.376], ["Cl", "4c", 0.2343, 0.25, 0.2573]], "relaxed_in": "r²SCAN+rVV10", "starting_structure": "a calculated one from the Materials Cloud three-dimensional crystals database, as copied in the data set Massive Atomic Diversity"}, "ground_state": {"method": "r²SCAN+rVV10", "program": "dft", "energy_above_hull_meV_per_atom": 298, "magnetic_order": "none"}, "notes_on_the_results": {"notes": ["The conductivity isn't settled, since the fitted force constants give imaginary phonons, among them one of 6i cm⁻¹ at q = (0, 1/2, 0) (in the Brillouin zone of Pnma), with 34% of its kinetic energy on Hg, 21% on K and 19% on Cl, which may be the fit's error or a real instability.", "With the imaginary modes simply left out, phono3py gives 1.2 W/(m K) at 300 K, as a mean over directions, with principal values from 0.50 to 1.9. That is by relaxation times and tunnelling, and without four-phonon scattering. It may be far off, and counts as no value. In our test in DFT, five real crystals with modes of up to 110i cm⁻¹ came out at 0.3 to 1.9 times their measured conductivities.", "In its harmonic spectrum, by frozen waves, a mode at Γ or on the zone's boundary is too soft, beside the calculation's noise, to be sure of its frequency or that it's real."]}, "run_times": {"this_property": ["Drawing of randomly displaced supercells: 3 s on 4 vCPUs (Intel Xeon).", "r²SCAN+rVV10 single point, 40 runs: from 8 s (120 atoms, 2 k-points) to 63 s (160 atoms, 4 k-points) on 16 vCPUs, summing to 20 min.", "r²SCAN DFPT permittivity and Born charges with their ground state (40 atoms, 18 k-points, further k-points of its own for the field's response): 73 s on 16 vCPUs (Intel Xeon).", "phono3py, harmonic phonons, after a fit of force constants to given forces (40 atoms, 135 q-points): 3.0 min on 16 vCPUs (AMD EPYC).", "phono3py, phonon Boltzmann transport by relaxation times with three-phonon scattering, after a fit of force constants to given forces (40 atoms, 135 q-points): 6.8 min on 16 vCPUs (AMD EPYC).", "Together these used 8.2 vCPU-hours."]}}